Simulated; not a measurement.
{"series": "Co(tmeda)Cl2* → Co(tmeda)Cl* + Cl* (tmeda is tetramethylethylenediamine, C6H16N2) on CoSi₂(111)", "what_changes": "the layer that covers the face", "about": "These values are gathered from the members' own records, and the series may have further members that aren't given here. A pair of members is compared in the methods that have both. The methods disagree on it if two put it in opposite orders, each by more than any stated margin, and it's otherwise too close to tell if one is within that margin. Signs are counted likewise. A percentage is null where the mean size is within the margin. Agreement between methods doesn't show that they're right.", "quantities": [{"quantity": "the top above the free molecule, in eV", "methods_and_checks": ["Plane-wave PAW DFT. rev-vdW-DF2 made the structures and vibrations, from starts that learned potentials proposed, and r²SCAN+rVV10, optB88-vdW and RPBE are single points on those structures. optB88-vdW is close kin to rev-vdW-DF2, so their agreement shows little. RPBE has no dispersion, so it binds large fragments too weakly, to the slab and to each other. A star marks what is adsorbed. Energies are electronic, with no zero-point energy unless they say so. PET-MAD ran with D3 dispersion. A covered cell keeps its whole layer, and no barrier to getting through that is counted. Against 15 barriers of small molecules on Ru, Rh, Ir and NiAl, derived from measurements (three are those of functionals that match molecular beams, one of them RPBE), the mean absolute error was 0.41 eV (46% of the mean size) in rev-vdW-DF2, 0.50 (55%) in r²SCAN+rVV10, 0.35 (39%) in optB88-vdW and 0.16 (18%) in RPBE. On average rev-vdW-DF2 put the 7 from the gas 0.56 eV (77%) too low, the 5 splittings on the surface 0.29 eV (31%) too low and the 3 recombinations 0.28 eV (22%) too high. In rev-vdW-DF2, 29 differences between them of over 0.2 eV (0.87 on average) were 58% off, and 86% had the right sign. So rev-vdW-DF2 missed our pass mark (0.2 eV and 25%, with differences under 50% off and 85% right in sign). RPBE met it. Trends between faces are barely tested. No measured case had a halogen, a precursor or a large ligand, or was on Mo or a silicide. That check is of clean faces. Among spectators only two values were checked, water's binding among O on Ru and CO's barrier to burning among O on Rh (with 0.44 of a layer, against the measured 0.5), and the mean absolute error was 0.18 eV (20% of the mean size) in rev-vdW-DF2, 0.33 (37%) in r²SCAN+rVV10, 0.18 (21%) in optB88-vdW and 0.27 (30%) in RPBE. These are too few for a pass."], "members": [{"member": "none", "rev-vdW-DF2": -2.26, "r²SCAN+rVV10": -2.23, "optB88-vdW": -2.25, "RPBE": -0.23}, {"member": "N(CH3)2*, 4 in the cell, or 2.7 a nm²", "note": "On the lowest proposed path DFT couldn't converge this step's saddle, so the barrier is only an estimate, which may be too high or too low. Its own record lists doubts.", "rev-vdW-DF2": -1.64, "r²SCAN+rVV10": -1.38, "optB88-vdW": -1.92, "RPBE": 1.09}, {"member": "CH3*, 8 in the cell, or 5.4 a nm²", "note": "Its own record lists doubts.", "rev-vdW-DF2": -2.08, "r²SCAN+rVV10": -1.69, "optB88-vdW": -2.22, "RPBE": -0.01}, {"member": "Co*, 9 in the cell, or 6.1 a nm²", "note": "Its own record lists doubts.", "rev-vdW-DF2": -2.57, "r²SCAN+rVV10": -2.55, "optB88-vdW": -2.62, "RPBE": -0.45}, {"member": "I*, 9 in the cell, or 6.1 a nm²", "note": "On the lowest proposed path DFT found no saddle, and its products relaxed straight back to the reactants. The path may rise further, so the barrier is a lower bound for it. Its own record lists doubts. ", "rev-vdW-DF2": 0.23, "r²SCAN+rVV10": 0.01, "optB88-vdW": 0.3, "RPBE": 3.14}, {"member": "Cl*, 12 in the cell, or 8.1 a nm²", "note": "On the lowest proposed path DFT couldn't converge this step's saddle, so the barrier is only an estimate, which may be too high or too low. Its own record lists doubts.", "rev-vdW-DF2": 0.57, "r²SCAN+rVV10": 0.61, "optB88-vdW": 0.36, "RPBE": 2.34}, {"member": "H*, 12 in the cell, or 8.1 a nm²", "note": "On the lowest proposed path DFT found no saddle, and its start relaxed straight to the products. Its own record lists doubts. ", "rev-vdW-DF2": -2.22, "r²SCAN+rVV10": -1.77, "optB88-vdW": -2.41, "RPBE": 0.0}, {"member": "Si*, 24 in the cell, or 16.1 a nm²", "note": "On the lowest proposed path DFT found no saddle, and its start relaxed straight to the products. Its own record lists doubts.", "rev-vdW-DF2": -2.07, "r²SCAN+rVV10": -1.96, "optB88-vdW": -2.15, "RPBE": -0.08}], "agreement": {"margin": 0.05, "all methods but RPBE": {"on_each_member's_sign": {"agree": 7, "disagree": 0, "too_close_to_tell": 1}, "on_each_pair's_order": {"agree": 24, "disagree": 3, "too_close_to_tell": 1}}, "all methods": {"on_each_member's_sign": {"agree": 4, "disagree": 1, "too_close_to_tell": 3}, "on_each_pair's_order": {"agree": 22, "disagree": 4, "too_close_to_tell": 2}}, "r²SCAN+rVV10 against rev-vdW-DF2": {"on_each_member's_sign": {"agree": 7, "disagree": 0, "too_close_to_tell": 1}, "on_each_pair's_order": {"agree": 25, "disagree": 1, "too_close_to_tell": 2}, "mean_difference": 0.135, "mean_absolute_difference_as_percent_of_the_mean_size": 11.1, "mean_absolute_difference_in_changes_between_members_as_percent_of_their_mean_size": 20.2}, "optB88-vdW against rev-vdW-DF2": {"on_each_member's_sign": {"agree": 8, "disagree": 0}, "on_each_pair's_order": {"agree": 25, "disagree": 0, "too_close_to_tell": 3}, "mean_difference": -0.109, "mean_absolute_difference_as_percent_of_the_mean_size": 7.6, "mean_absolute_difference_in_changes_between_members_as_percent_of_their_mean_size": 11.1}, "RPBE against rev-vdW-DF2": {"on_each_member's_sign": {"agree": 5, "disagree": 1, "too_close_to_tell": 2}, "on_each_pair's_order": {"agree": 23, "disagree": 2, "too_close_to_tell": 3}, "mean_difference": 2.23, "mean_absolute_difference_as_percent_of_the_mean_size": 130.8, "mean_absolute_difference_in_changes_between_members_as_percent_of_their_mean_size": 34.0}}}]}